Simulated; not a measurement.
{"formula": "Na3Sr3GaAs4", "space_group": "P6_3mc", "property": "relaxed structure and formation energy", "method": {"name": "r²SCAN+rVV10", "program": "dft", "known_error": "On compounds with a large volume per atom in our tests, it missed measured formation enthalpies by 0.06 eV per atom and volumes by 1.7% on average. Its competing phases and elements may have used any of our builds. Put on one zero, their energies agreed within 0.13 meV per atom in nine of ten, but about one magnetic run in fifty ended in another state."}, "notes": ["A learned potential took the relaxation's first steps, and DFT finished it. No distortion of lower symmetry was looked for, except any that an order of spins or orbitals brings, so the crystal may be unstable against one.", "The hull is built from a list of measured and predicted phases of these elements, in the same method. Most of those were relaxed by a learned potential and then loosely by DFT, which in a few left the potential's cell as it was.", "A label such as As1 counts that element's sites, in the structure's order.", "Our list of phases has no other structure of this formula, so none was compared."], "caution": "Some of these results are doubtful; see the notes after them.", "values": {"formation_energy_eV_per_atom": -1.008, "energy_above_hull_meV_per_atom": 0, "cohesive_energy_eV_per_atom": 3.24, "band_gap_eV": 0.75, "gap_is_direct": true, "least_direct_gap_eV": 0.75, "density_g_per_cm3": 3.91, "volume_Å3_per_atom": 27.05, "magnetic_order": "none", "dimensions_of_bonding": 3, "is_polar": true, "nearest_neighbours_Å": {"Ga–As": 2.5, "Na–As": 2.91, "Sr–As": 3.19}, "neighbours": {"Na": "4 As (2 at 2.91, 1 at 3.06 and 1 at 3.30 Å) [NaAs₄, with angles of 79, 102, 110 and 137°]", "Sr": "6 As at 3.19 to 3.52 Å, 1 Ga at 3.26 Å and 2 Na at 3.45 Å [SrAs₆ octahedron, uneven bonds, angles 73 to 99°]", "Ga": "4 As (3 at 2.50 and 1 at 2.58 Å) [GaAs₄ tetrahedron]", "As1": "1 Ga at 2.58 Å, 6 Sr (3 at 3.21 and 3 at 3.52 Å) and 3 Na at 3.30 Å", "As2": "1 Ga at 2.50 Å, 3 Na (2 at 2.91 and 1 at 3.06 Å) and 4 Sr (2 at 3.19 and 2 at 3.28 Å)"}, "shortest_distances_of_other_pairs_Å": {"Sr–Sr": 3.83, "Na–Na": 3.88, "Na–Ga": 3.96}, "lowest_mixture_of_other_formulas": [{"formula": "Sr3GaAs3", "space_group": "Pnma", "share_of_atoms": 0.424, "formation_energy_eV_per_atom": -1.228, "structure_is_from": "the Materials Project"}, {"formula": "Na6GaAs3", "space_group": "P-1", "share_of_atoms": 0.303, "formation_energy_eV_per_atom": -0.577, "structure_is_from": "the Materials Project"}, {"formula": "NaSrAs", "space_group": "P-62m", "share_of_atoms": 0.273, "formation_energy_eV_per_atom": -1.074, "structure_is_from": "the Materials Project"}], "energy_above_that_mixture_meV_per_atom": -20}, "measured": ["Measured at an unlisted temperature: a = 9.603 Å and c = 7.530 Å (Zeitschrift für Kristallographie 211, 479, 1996; COD 8103909). The relaxed volume is 1.0% smaller. In the measured cell, the relaxed fractional coordinates put every atom within 0.02 Å of its measured place.", "Measured: volume 27.33 Å³/atom (diffraction)."], "structure": {"cell": {"a": 9.558, "c": 7.522}, "sites": [["Na", "6c", 0.1354, 0.8646, 0], ["Sr", "6c", 0.4782, 0.5218, 0.3306], ["Ga", "2b", "1/3", "2/3", 0.7042], ["As", "2b", "1/3", "2/3", 0.0473], ["As", "6c", 0.1887, 0.8113, 0.6098]], "relaxed_in": "r²SCAN+rVV10", "before_relaxation": {"source": "a measured one from the Crystallography Open Database", "space_group": "P6_3mc", "cell": {"a": 9.603, "c": 7.53}, "sites": [["Na", "6c", 0.1352, 0.8648, 0], ["Sr", "6c", 0.4781, 0.5219, 0.33], ["Ga", "2b", "1/3", "2/3", 0.7031], ["As", "2b", "1/3", "2/3", 0.0452], ["As", "6c", 0.1892, 0.8108, 0.6076]]}}, "notes_on_the_results": {"notes": ["Through its 4 As, Na shares faces with 2 Sr, edges with 2 Sr and 1 Ga, and corners with 8 Na (Na–As–Na 84 to 119°), 8 Sr and 2 Ga. Through its 6 As, Sr shares faces with 2 Na, 2 Sr and 1 Ga, edges with 2 Na, 4 Sr and 1 Ga, and corners with 8 Na, 8 Sr (Sr–As–Sr 130 to 141°) and 1 Ga. Through its 4 As, Ga shares faces with 3 Sr, edges with 3 Na and 3 Sr, and corners with 6 Na and 3 Sr.", "The formation energy is relative to bcc Na, fcc Sr (ferromagnetic in r²SCAN+rVV10, unlike the real metal; the moments lower that metal by about 8 meV per Sr atom), α-Ga and grey As.", "The relaxed crystal is itself among the listed phases, one from the Materials Project, and the Materials Project or the COD lists a sample in its space group.", "No moments survive from a start with parallel spins.", "The band gap is direct, at Γ.", "At its size, the gap in r²SCAN+rVV10 is typically 20 to 40% too narrow, by our tests, and can be under half the real one."]}, "run_times": {"relaxation_and_ground_state": ["r²SCAN+rVV10 single point, 2 runs (22 atoms): 29 s (80 k-points) and 45 s (3×3×3 k-mesh, spin-polarised) on 4 vCPUs (AMD EPYC).", "r²SCAN+rVV10 relaxation (22 atoms, 36 k-points, 5 steps): 24 s on 16 vCPUs (AMD EPYC).", "r²SCAN+rVV10 single point with band energies, 2 runs (22 atoms, 4×4×4 k-mesh): 17 s (bands at 3 k-points) and 29 s (bands at 40 k-points) on 16 vCPUs (AMD EPYC).", "Together these used 24 vCPU-minutes."]}}